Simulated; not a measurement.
{"formula": "TiSnO3", "space_group": "R-3", "property": "point defect", "of": {"defect": "Eu on Sn's site"}, "method": {"name": "HSE06 supercell at one k-point, with the atoms held where r²SCAN+rVV10 left them after a search in PBEsol, and corrected for its size", "program": "VASP 6.6.1, with our DFT code for the band gap and the permittivities, and pydefect 0.10.1 for the correction", "known_error": "Levels of a 4f shell weren't checked against measurement, but in r²SCAN Eu's lay 1.1 and 2.9 eV nearer the valence band, in two crystals, than an empirical model of spectra puts them."}, "notes": ["Charges from +1 to −1 were calculated, in a supercell of 60 atoms whose images lie 10.1 Å apart. There, at one mean-value k-point, away from Γ, VASP relaxed seven defect structures with PBEsol, and then, with r²SCAN+rVV10, the best at each charge that the defect held. A relaxation stops, often at its first step in the second functional, once it is predicted to gain under 4 meV more in the first or 8 meV in the second, and that gain is counted. One that runs out of steps may have up to 50 meV left. The size correction (after Kumagai and Oba) uses a static permittivity of 10 to 30 by axis.", "Each charge's spin was set by Hund's rule.", "The remaining notes are on the crystal's structure and ground state.", "The gap in r²SCAN+rVV10 is typically 20 to 30% too narrow, by our tests."], "caution": "Some of these results are doubtful; see the notes after them.", "values": {"stable_charges": null, "transition_levels": null}, "structure": {"cell": {"a": 5.061, "c": 20.541}, "sites": [["Ti", "6c", 0, 0, 0.1701], ["Sn", "6c", 0, 0, 0.393], ["O", "18f", 0.0012, 0.3554, 0.5519]], "relaxed_in": "r²SCAN+rVV10", "starting_structure": "a calculated one from the Materials Project"}, "ground_state": {"method": "r²SCAN+rVV10", "program": "our DFT code", "energy_above_hull_meV_per_atom": 27, "magnetic_order": "none"}, "notes_on_the_results": {"notes": ["VASP then ran HSE06 on two of the defect's structures and on the perfect cell, with the atoms held. Those are the states that were stable in r²SCAN or might become so, with any other spin that lay lowest in PBEsol but that neither of the two could hold, and the hybrid hasn't tested any other charge. The valence-band top is the perfect cell's highest level, moved by r²SCAN's step from its k-point to the true top, and the gap of 1.9 eV is HSE06's by our DFT code. These values leave out spin–orbit coupling, which hardly changes the ground state's gap.", "Its levels in HSE06 aren't settled, since not every run finished soundly.", "Counting from the valence-band top, the study from r²SCAN+rVV10's energies, in the same gap, has (+1/0) at 0.05 eV.", "These further numbers aren't settled. HSE06 has only a state at a charge of 0, and so no level."]}, "run_times": {"this_property": ["Our DFT code, r²SCAN single point, 2 runs (10 atoms): 6 s (81 k-points) and 10 s (256 k-points) on 4 vCPUs (AMD EPYC).", "Our DFT code, r²SCAN single point with band energies, 3 runs (10 atoms, 81 k-points): from 8 s (bands at 33 k-points) to 10 s (bands at 69 k-points) on 4 vCPUs (AMD EPYC), summing to 26 s.", "Our DFT code, HSE06 single point with band energies (10 atoms, 108 k-points, bands at 2 k-points): 52 s on 16 vCPUs (Intel Xeon).", "Our DFT code, r²SCAN single point with band energies (10 atoms, 196 k-points, bands at 4 k-points): 5 s on 4 vCPUs (AMD EPYC 9R45).", "Our DFT code, r²SCAN DFPT Γ-point phonons, permittivity and Born charges with their ground state (10 atoms, 108 k-points, further k-points of its own for the field's response): 67 s on 4 vCPUs (Intel Xeon 6975P-C).", "pydefect, finite-size charge corrections, 6 runs: 2 to 3 s each on 4 vCPUs, summing to 13 s.", "Its runs, timed or not, include those on the perfect crystal, and the semilocal search for the defect's structures."]}}